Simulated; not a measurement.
{"material": "amorphous Si₁₄Sb₇Te₇₉", "family": "chalcogenide glasses", "design": {"Ge": 0, "As": 0, "Sb": 7, "Si": 14, "Ga": 0, "chalcogens": {"Te": 100}}, "nominal_atomic_percent": {"Si": 14, "Sb": 7, "Te": 79.0}, "method": "One small cell of this glass, which a learned potential quenched from the melt. r²SCAN-D3 in the DFT code relaxed the atoms without spin, in a cell whose volume the potential had set, and HSE06 was run on the result. A gap lies between a cell's highest filled and lowest empty levels at Γ. The gap without tail states leaves about four orbitals per hundred atoms out of each band. The formation energy is from the elements' crystals, with no correction. The quench is many orders of magnitude faster than any real melt's, and the glass has no hydrogen or pores, so a deposited film may be denser or lighter. This composition may crystallise or unmix when it is really melted. In tests r²SCAN-D3 lowered the potential's resting cells by 20 to 75 meV/atom, so the potential's structures are approximate. No glass with Sb and without Ge was compared with measurements. In such selenides this potential has given Sb four Se at 2.72 Å, where measured Ge–Ga–Sb–Se glasses have three at 2.58 Å, so this network may be its artefact.", "check_against_measurements": "None of these values has been checked against measurements.", "atoms_in_the_cell": {"Sb": 6, "Si": 11, "Te": 63}, "shows_crystalline_order": false, "formation_energy_ev_per_atom": 0.044, "r2scan_gap_ev": 0.235, "r2scan_gap_without_tail_states_ev": 1.084, "hse06_gap_ev": 0.365, "hse06_gap_without_tail_states_ev": 1.434, "relaxation": {"converged": true, "steps": 31, "energy_change_ev": -3.94, "largest_force_left_ev_per_angstrom": 0.036}, "structure_from_the_learned_potential": {"cubic_cell_side_angstrom": 14.236, "positions_angstrom": {"Sb": [[1.868, 9.047, 9.013], [7.349, 5.355, 1.954], [5.285, 4.286, 11.358], [5.86, 14.194, 10.989], [13.975, 9.136, 5.019], [10.039, 7.292, 9.915]], "Si": [[11.968, 13.418, 12.088], [13.986, 5.075, 5.628], [1.033, 0.287, 2.781], [8.305, 14.065, 14.176], [7.208, 0.868, 7.761], [0.228, 3.841, 3.673], [13.265, 8.621, 11.333], [10.091, 5.114, 12.847], [6.683, 2.615, 5.15], [6.901, 4.931, 5.373], [2.687, 11.849, 2.295]], "Te": [[9.098, 5.325, 4.221], [12.666, 3.78, 7.34], [2.163, 7.691, 4.413], [7.774, 1.99, 9.922], [2.068, 2.195, 4.074], [6.737, 5.659, 7.773], [11.68, 6.46, 0.096], [7.605, 8.105, 1.248], [1.72, 9.738, 1.266], [1.915, 4.024, 9.367], [4.697, 9.76, 8.891], [5.182, 5.947, 3.898], [11.166, 9.699, 12.292], [10.999, 12.519, 4.574], [1.606, 3.447, 14.21], [1.038, 10.144, 11.479], [12.353, 6.814, 4.841], [7.773, 12.073, 11.063], [8.55, 0.363, 2.427], [2.398, 13.854, 0.781], [5.166, 11.488, 2.515], [0.457, 1.858, 7.755], [8.221, 11.566, 13.876], [3.304, 6.216, 10.704], [11.054, 0.251, 8.432], [3.5, 12.418, 11.306], [9.083, 3.487, 0.229], [0.967, 11.458, 7.75], [2.411, 13.557, 8.76], [8.132, 6.452, 11.953], [1.911, 5.952, 6.614], [12.384, 11.738, 13.903], [12.954, 14.078, 6.438], [14.08, 0.531, 11.677], [1.123, 5.406, 1.9], [1.39, 12.548, 4.353], [8.834, 1.585, 5.968], [9.443, 5.096, 8.171], [13.271, 2.938, 12.82], [4.697, 9.763, 6.127], [9.128, 11.388, 2.687], [13.944, 6.617, 12.71], [5.837, 12.152, 5.346], [4.854, 8.58, 12.208], [7.173, 12.59, 8.018], [10.224, 0.888, 12.857], [4.845, 4.555, 14.183], [5.001, 1.722, 6.8], [8.306, 9.229, 8.786], [6.235, 2.0, 2.74], [11.293, 4.02, 10.889], [6.045, 0.865, 13.635], [4.589, 11.028, 13.614], [11.492, 12.185, 9.941], [10.018, 8.741, 2.49], [3.325, 2.214, 11.073], [12.21, 2.886, 3.086], [12.946, 7.991, 8.932], [13.371, 9.636, 2.299], [8.996, 8.963, 6.13], [11.241, 10.564, 6.479], [4.088, 7.219, 0.305], [12.894, 0.43, 1.943]]}}, "structure_relaxed_by_dft": {"cubic_cell_side_angstrom": 14.236, "positions_angstrom": {"Sb": [[2.066, 8.989, 9.086], [7.253, 5.431, 1.844], [5.17, 4.235, 11.483], [5.816, 13.555, 10.726], [14.013, 9.244, 5.356], [10.701, 6.58, 9.229]], "Si": [[11.844, 13.562, 12.143], [14.213, 5.326, 5.678], [1.244, 0.43, 2.95], [8.199, 14.026, 13.958], [7.454, 0.794, 7.322], [0.361, 4.113, 3.687], [13.273, 8.771, 11.6], [10.385, 5.398, 12.897], [6.716, 2.602, 4.867], [6.393, 4.899, 5.105], [2.7, 11.85, 2.38]], "Te": [[8.641, 5.774, 4.348], [12.988, 3.938, 7.377], [2.055, 7.976, 4.147], [7.735, 2.051, 9.518], [2.166, 2.429, 4.109], [5.546, 5.351, 7.427], [11.986, 6.154, 0.439], [7.651, 8.1, 0.813], [1.321, 9.858, 1.518], [1.29, 3.638, 10.052], [4.859, 9.609, 9.07], [4.674, 5.603, 3.465], [11.265, 9.881, 12.695], [10.841, 12.657, 4.469], [1.644, 3.677, 14.104], [1.301, 9.916, 11.695], [12.308, 6.941, 5.321], [7.807, 11.614, 11.071], [8.452, 0.32, 2.208], [2.29, 13.815, 0.834], [5.09, 11.119, 2.491], [0.556, 1.899, 7.908], [8.24, 11.537, 13.803], [3.232, 6.048, 10.592], [11.055, 0.22, 8.496], [3.288, 12.466, 11.454], [8.878, 3.89, 14.168], [0.984, 11.26, 7.863], [2.42, 13.393, 8.959], [9.363, 7.33, 11.613], [2.101, 6.378, 6.503], [12.615, 11.99, 13.923], [12.832, 13.994, 6.46], [13.848, 0.835, 11.892], [1.189, 5.639, 1.836], [1.892, 12.839, 4.582], [8.992, 1.8, 5.61], [7.997, 4.615, 8.5], [12.901, 2.839, 13.527], [5.192, 9.413, 6.325], [8.826, 11.117, 3.021], [14.094, 6.915, 13.033], [5.382, 12.151, 5.976], [5.172, 7.825, 11.751], [7.761, 12.524, 7.479], [9.88, 0.902, 12.433], [4.55, 4.437, 14.228], [5.147, 1.281, 6.362], [8.582, 8.313, 8.307], [6.362, 2.198, 2.381], [11.766, 4.139, 11.207], [5.876, 0.537, 13.275], [4.44, 10.444, 14.111], [11.597, 12.193, 10.049], [10.052, 8.821, 2.005], [3.325, 2.063, 11.083], [12.317, 3.046, 3.435], [12.87, 8.34, 9.133], [13.282, 10.548, 2.965], [9.228, 8.963, 5.729], [11.241, 10.797, 6.476], [4.226, 7.491, 0.132], [13.097, 0.773, 2.103]]}}, "run_times": ["a learned potential's quench at 0.5 K/ps in LAMMPS, 4 melts to a run, 4 runs (400 atoms): 3,689 to 4,272 s each on 4 vCPUs (Intel Xeon).", "a learned potential's quench of 6 small cells in LAMMPS (80 atoms): 192 s on 4 vCPUs (AMD EPYC).", "r²SCAN-D3 relaxation, 6 runs (79 to 81 atoms): 160 to 524 s each on 16 vCPUs (AMD EPYC).", "r²SCAN-D3 single point, 6 runs (79 to 81 atoms): 9 to 28 s each on 16 vCPUs (AMD EPYC, Intel Xeon).", "HSE06 single point, 6 runs (79 to 81 atoms): 25 to 77 s each on 16 vCPUs (AMD EPYC)."]}